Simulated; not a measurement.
{"formula": "GaS", "space_group": "R3m", "property": "band gap under pressure", "method": {"name": "r²SCAN+rVV10, from cells of slightly less and more volume with the shape and atoms relaxed, at 0 K", "program": "dft", "known_error": "In our tests of r²SCAN on nine mostly stiff crystals without moments, the gap's dE/d ln V was on average 1.0 eV from the measured one and its dE/dP 7 meV per GPa, though a soft crystal's error per GPa can be many times that."}, "notes": ["Its molecules, chains or layers are only weakly bound to one another, so the modulus, and any slope per GPa, is rough.", "The remaining notes are on the crystal's structure and ground state.", "The gap in r²SCAN+rVV10 is typically 20 to 30% too narrow, by our tests."], "structure": {"cell": {"a": 3.58, "c": 23.282}, "sites": [["Ga", "3a", 0, 0, 0], ["Ga", "3a", 0, 0, 0.1047], ["S", "3a", 0, 0, 0.2874], ["S", "3a", 0, 0, 0.484]], "relaxed_in": "r²SCAN+rVV10", "starting_structure": "a calculated one from the Alexandria database"}, "values": {"gap_slope_with_pressure_meV_per_GPa": -170, "gap_slope_with_log_volume_eV": 4.87, "least_direct_gap_slope_with_log_volume_eV": 1.09, "hydrostatic_bulk_modulus_GPa": 28.6}, "measured": ["Measured on GaS (P63/mmc): bulk modulus 37 GPa."], "ground_state": {"method": "r²SCAN+rVV10", "program": "dft", "energy_above_hull_meV_per_atom": 0, "band_gap_eV": 1.86, "magnetic_order": "none"}, "notes_on_the_results": {"notes": ["With 2% less and more volume (steps of 0.02 in ln V), and the shape and atoms relaxed, the pressure changes by +0.65 and −0.50 GPa, which is a bulk modulus of 28.6 GPa. Each 1% of volume changes a by 0.13% and c by 0.74%.", "The r²SCAN+rVV10 gap changes by −101 meV when squeezed and by +94 meV when stretched, so dE/d ln V is 4.87 eV and dE/dP is −170.2 meV per GPa.", "The least direct gap changes by −23 meV when squeezed and by +21 meV when stretched, so its dE/d ln V is 1.09 eV and its dE/dP is −38.2 meV per GPa."]}, "run_times": {"this_property": ["r²SCAN+rVV10 relaxation in a fixed cell, 7 runs (4 atoms, 512 k-points): from 11 s (2 steps) to 20 s (3 steps) on 4 vCPUs (AMD EPYC), summing to 1.7 min.", "r²SCAN+rVV10 single point with band energies, 3 runs (4 atoms, bands at 35 k-points): from 6 s (121 k-points) to 6 s (100 k-points) on 4 vCPUs (AMD EPYC), summing to 18 s.", "Together these used 8.1 vCPU-minutes."]}}